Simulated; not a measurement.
{"formula": "Cu2AuAsSe4", "space_group": "I-42m", "property": "Seebeck coefficient against doping and temperature", "of": {"carriers": "electrons"}, "method": {"name": "Boltzmann equation at a constant relaxation time, on r²SCAN's bands with spin–orbit coupling", "program": "The DFT code and BoltzTraP2 26.3.1", "known_error": "In our tests on six undoped semimetals at 300 K, it had the wrong sign in four, and missed the measured coefficients by 9 to 177 μV/K. In later tests with the DFT code on ScAs and WSi₂, whose bands overlap by over 1 eV, it had the right signs, and missed their small coefficients by up to 7 μV/K. Our only test on a doped crystal whose bands overlap by over 0.1 eV in r²SCAN was Cu₃SbSe₄, which is really a semiconductor, and there it missed measured coefficients by up to 340 μV/K."}, "notes": ["BoltzTraP2 interpolated the bands from 657 k-points that symmetry leaves distinct, and misses further points near the edges by about 1 meV.", "Each mass is that of one parabolic band with as many electrons and the same conductivity or Seebeck coefficient. Those are of the electrons alone, and count the undoped crystal's own among them.", "The values without an axis are for grains of all orientations side by side.", "While one sign of carrier conducts, the coefficient depends on how the relaxation time changes with energy, and not on its length. The second set of values has scattering in proportion to the density of states, which in doped crystals missed measurements by more, nearly always falling short, and sometimes had the wrong sign. Among undoped semimetals it had the measured sign in CoSi, NbP, NbAs, TaAs and ScAs, but on r²SCAN's bands not in Fe₂VAl.", "Doping only moves the Fermi level in the static crystal's bands, which is crude at 10²¹ per cm³. Phonon drag and polarons are left out, and whether the crystal can be so doped or so heated isn't calculated.", "The remaining notes are on the crystal's structure and ground state.", "r²SCAN puts Cu's and Ag's filled d levels too high, so such a compound's gap is typically 0.6 to 1.1 eV too narrow, and can close."], "caution": "Some of these results are doubtful; see the notes after them.", "structure": {"cell": {"a": 5.747, "c": 10.959}, "sites": [["Cu", "4d", 0, 0.5, 0.25], ["Au", "2a", 0, 0, 0], ["As", "2b", 0, 0, 0.5], ["Se", "8i", 0.2389, 0.2389, 0.3653]], "relaxed_in": "r²SCAN", "starting_structure": "a calculated one from the Alexandria database"}, "values": {"net_doping_per_cm3": [1e+18, 1e+19, 1e+20, 1e+21], "seebeck_coefficient_microvolt_per_K": {"300 K": [24, 24, 20, -25], "600 K": [36, 35, 29, -31], "900 K": [42, 41, 36, -18]}, "seebeck_coefficient_with_scattering_by_density_of_states_microvolt_per_K": {"300 K": [-2, -3, -5, 19], "600 K": [0, 0, 0, 14], "900 K": [5, 5, 5, 14]}, "seebeck_coefficient_by_axis_microvolt_per_K": {"a": {"300 K": [20, 20, 15, -31], "600 K": [28, 27, 20, -42], "900 K": [32, 31, 25, -30]}, "c": {"300 K": [32, 32, 29, -4], "600 K": [52, 52, 49, 2], "900 K": [65, 65, 62, 20]}}, "conductivity_over_relaxation_time_1e18_per_ohm_m_s": {"300 K": [35, 34, 33, 38], "600 K": [38, 38, 37, 39], "900 K": [44, 44, 43, 43]}, "conductivity_over_relaxation_time_by_axis_1e18_per_ohm_m_s": {"a": {"300 K": [35, 35, 34, 43], "600 K": [39, 39, 38, 45], "900 K": [46, 46, 46, 48]}, "c": {"300 K": [34, 34, 32, 27], "600 K": [36, 36, 34, 28], "900 K": [40, 40, 38, 31]}}, "undoped_seebeck_coefficient_microvolt_per_K": {"300 K": 24, "600 K": 36, "900 K": 42}, "undoped_seebeck_coefficient_with_scattering_by_density_of_states_microvolt_per_K": {"300 K": -2, "600 K": 0, "900 K": 5}, "undoped_seebeck_coefficient_by_axis_microvolt_per_K": {"a": {"300 K": 20, "600 K": 28, "900 K": 32}, "c": {"300 K": 32, "600 K": 52, "900 K": 65}}, "undoped_conductivity_over_relaxation_time_1e18_per_ohm_m_s": {"300 K": 35, "600 K": 38, "900 K": 44}, "undoped_conductivity_over_relaxation_time_by_axis_1e18_per_ohm_m_s": {"a": {"300 K": 35, "600 K": 39, "900 K": 46}, "c": {"300 K": 34, "600 K": 36, "900 K": 40}}, "undoped_carriers_of_each_sign_per_cm3": {"300 K": 3e+20, "600 K": 3.8e+20, "900 K": 5.2e+20}, "fermi_level_above_the_conduction_band_bottom_eV": {"300 K": [0.23, 0.23, 0.24, 0.4], "600 K": [0.24, 0.24, 0.25, 0.38], "900 K": [0.25, 0.25, 0.26, 0.37]}, "conductivity_mass_in_electron_masses": {"300 K": [0.46, 0.47, 0.48, 0.75], "600 K": [0.54, 0.54, 0.56, 0.8], "900 K": [0.67, 0.67, 0.69, 0.9]}, "seebeck_mass_in_electron_masses": {"300 K": [0.58, 0.58, 0.59, 0.93], "600 K": [0.67, 0.67, 0.68, 0.94], "900 K": [0.78, 0.78, 0.79, 0.93]}, "highest_power_factor_over_relaxation_time_1e10_W_per_m_K2_s": {"300 K": 2.3, "600 K": 3.9, "900 K": 1.4}, "doping_at_that_power_factor_per_cm3": {"300 K": 1e+21, "600 K": 1e+21, "900 K": 1e+21}, "seebeck_coefficient_at_that_power_factor_microvolt_per_K": {"300 K": -25, "600 K": -31, "900 K": -18}, "overlap_of_these_bands_eV": 0.38}, "ground_state": {"method": "r²SCAN", "program": "dft", "energy_above_hull_meV_per_atom": 67, "magnetic_order": "none"}, "notes_on_the_results": {"notes": ["The undoped crystal's own electrons and holes change the coefficient by 10 μV/K or more up to 10²⁰ per cm³ at 300 K, up to 10²¹ at 600 K and up to 10²¹ at 900 K, and the second set's often at heavier doping and lower temperature too. Those values, of which some even have their sign reversed, hang on the overlap, and on giving electrons and holes the same relaxation time. r²SCAN can close a real gap.", "The bands have an overlap of 0.38 eV, against an overlap of 0.35 eV without spin–orbit coupling. A narrow gap or an overlap can change much with the method, and these results with it.", "Within 0.3 eV of their bottom, the conduction bands have minima at a point near k = (0.5, 0.5, 0.11) (4 valleys). Here k is in the reciprocal axes of the conventional cell. Valleys with a barrier of under 15 meV between them count as one.", "If the real crystal has a gap, even HSE06 may leave it too narrow or closed, since the structure was relaxed without one, which can move the bonds that set it.", "The undoped values hang on the overlap, and the coefficient above all on the assumption that electrons and holes have the same relaxation time. At 300 K the two sets disagree even in its sign, so the bands alone don't settle it.", "The highest power factor is sought among the dopings of 10¹⁷ to 10²¹ per cm³ that give the coefficient the carriers' own sign, and leave the Fermi level within 0.5 eV of the overlap. At 300, 600 and 900 K it is still rising at one of those limits. At 300, 600 and 900 K its coefficient is under 100 μV/K in size, so the carriers' own conduction of heat would leave a poor thermoelectric."]}, "run_times": {"this_property": ["r²SCAN+SOC single point with band energies, 4 runs (8 atoms, 288 k-points): from 31 s (bands at 27 k-points) to 2.8 min (bands at 270 k-points) on 16 vCPUs, summing to 5.5 min.", "BoltzTraP2, band interpolation and Boltzmann transport (8 atoms, 12 bands, 657 irreducible k-points): 20 s on 4 vCPUs (AMD EPYC).", "BoltzTraP2, band interpolation and search for valleys (8 atoms, 12 bands, 657 irreducible k-points): 15 s on 4 vCPUs (AMD EPYC).", "Together these used 91 vCPU-minutes."]}}